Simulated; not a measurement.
{"formula": "NaClF6", "space_group": "C2/m", "property": "effective masses", "method": {"name": "r²SCAN without spin–orbit coupling or phonons, as the bare bands' conductivity masses, averaged over each edge's carriers at 300 K", "program": "The DFT code and BoltzTraP2 26.3.1"}, "notes": ["A carrier's mass is the harmonic mean over directions.", "The distance to the next band is the least at one k-point, among the states within 0.1 eV of the edge.", "Coordinates of k are in the reciprocal axes of the conventional cell.", "The remaining notes are on the crystal's structure and ground state.", "The gap of a halide in r²SCAN is typically 25 to 35% too narrow, by our tests."], "caution": "Some of these results are doubtful; see the notes after them.", "values": {"electron_mass_mₑ": 4.8, "electron_masses_by_direction_mₑ": {"along b": 2.4, "at 17° from c": 6.7, "at 17° from the normal to the bc plane": 16}, "electron_density_of_states_mass_mₑ": 6.0, "effective_density_of_conduction_states_at_300_K_per_cm3": 3.7e+20, "conduction_bottom_at": "zone-boundary point k = (0, 0, 0.5)", "distance_to_the_next_conduction_band_eV": 0.04, "hole_mass_mₑ": 15, "hole_masses_by_direction_mₑ": {"along b": 7.5, "at 3° from a": 22, "at 3° from the normal to the ab plane": 37}, "hole_density_of_states_mass_mₑ": 21, "effective_density_of_valence_states_at_300_K_per_cm3": 2.4e+21, "valence_top_at": "near k = (1, 0.47, −0.5)", "distance_to_the_next_valence_band_eV": 1.38}, "structure": {"cell": {"a": 9.602, "b": 5.822, "c": 5.343, "beta": 128.36}, "sites": [["Na", "2a", 0, 0, 0], ["Cl", "2d", 0, 0.5, 0.5], ["F", "4i", 0.2812, 0, 0.1223], ["F", "8j", 0.0688, 0.2832, 0.3602]], "relaxed_in": "r²SCAN", "starting_structure": "a calculated one, made by putting other elements into a structure from the Materials Project or the Crystallography Open Database and relaxing it with the learned potential PET-OMat"}, "ground_state": {"method": "r²SCAN", "program": "dft", "energy_above_hull_meV_per_atom": 51, "magnetic_order": "none"}, "notes_on_the_results": {"on_the_method": {"known_error": "We have no test on bands as narrow as its electrons' and holes', whose masses depend strongly on the functional, and whose real carriers often hop as small polarons."}}, "run_times": {"this_property": ["r²SCAN single point with band energies, 3 runs (8 atoms, 72 k-points): from 6 s (bands at 1 k-point) to 14 s (bands at 46 k-points) on 4 vCPUs (AMD EPYC), summing to 27 s.", "r²SCAN single point with band energies, 3 runs (8 atoms, 72 k-points): from 4 s (bands at 320 k-points) to 9 s (bands at 299 k-points) on 16 vCPUs, summing to 21 s.", "BoltzTraP2, band interpolation and Boltzmann transport (8 atoms, 4 bands, 444 irreducible k-points): 11 s on 4 vCPUs (AMD EPYC).", "Together these used 8.1 vCPU-minutes."]}}